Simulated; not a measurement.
{"formula": "La2SeS2", "space_group": "Cmc2_1", "property": "spin–orbit splittings at the band edges", "method": {"name": "r²SCAN with spin–orbit coupling", "program": "dft", "known_error": "In our tests on 11 semiconductors with no atom heavier than tellurium, r²SCAN's split-off energies were typically 5% under the measured ones (in Carrier and Wei, arXiv:cond-mat/0403409), while its gaps are usually too narrow, and its spin splittings have had only one test against measurement (Sakano et al., arXiv:1205.3005)."}, "notes": ["The bands, and so the gap, were made self-consistent with spin–orbit coupling, with no atom moved.", "Coordinates of k are in the reciprocal axes of the conventional cell."], "caution": "The crystal's structure or ground state is in some doubt; see the notes after the results.", "structure": {"cell": {"a": 4.078, "b": 16.61, "c": 7.632}, "sites": [["La", "4a", 0, 0.0428, 0], ["La", "4a", 0, 0.2925, 0.1053], ["Se", "4a", 0, 0.1339, 0.3633], ["S", "4a", 0, 0.3231, 0.4889], ["S", "4a", 0, 0.4637, 0.2082]], "relaxed_in": "r²SCAN+rVV10", "starting_structure": "a calculated one from the Alexandria database"}, "values": {"r²SCAN_gap_without_the_coupling_eV": 0.94, "r²SCAN_gap_with_the_coupling_eV": 0.93, "valence_top_at": "Γ", "conduction_bottom_at": "zone-boundary point k = (0, 1, 0)", "valence_spin_splitting_meV": 0, "valence_spin_splitting_coefficient_α_eV_Å": 0.09, "conduction_spin_splitting_meV": 0, "conduction_spin_splitting_coefficient_α_eV_Å": "under 0.05"}, "ground_state": {"method": "r²SCAN+rVV10", "program": "dft", "energy_above_hull_meV_per_atom": 84, "magnetic_order": "none"}, "notes_on_the_results": {"notes": ["Without the coupling, neither edge is a threefold level that lies clear of the other bands, so no split-off energy is given.", "Spins at the valence edge: the band's two branches lie within 1 meV of each other. Near Γ they part by 2αk, with a linear coefficient α of 0.09 eV Å along [0 1 0], under 0.05 along [1 0 0], and next to nothing at right angles to both. The spins turn the opposite way to k as k goes round the point, in Dresselhaus's pattern. Their component along any one axis makes up at most 78% of their squared length, with each direction of k weighted by its splitting squared. Rashba's pattern makes up 8% of the spins' squared length, with the same weights.", "Spins at the conduction edge: the band's two branches lie within 1 meV of each other. Near the zone-boundary point k = (0, 1, 0) they have no splitting that is linear in k, or one with a coefficient under 0.05 eV Å. The fit gives about 0.038, which is too small to be resolved here.", "The remaining notes are on the crystal's structure and ground state.", "The crystal lies 84 meV per atom above another structure of this formula, one from our own calculations in space group Pnma.", "At its size, the gap in r²SCAN+rVV10 is typically 20 to 40% too narrow, by our tests, and can be under half the real one."]}, "run_times": {"this_property": ["r²SCAN single point, 2 runs (10 atoms): 13 s (40 k-points) and 20 s (160 k-points) on 4 vCPUs (AMD EPYC).", "r²SCAN single point with band energies (10 atoms, 80 k-points, bands at 98 k-points): 16 s on 16 vCPUs (AMD EPYC).", "r²SCAN single point with band energies (10 atoms, 80 k-points, bands at 8 k-points): 14 s on 4 vCPUs (AMD EPYC).", "r²SCAN+SOC single point with band energies (10 atoms, 60 k-points, with a search for the band edges over many further k-points): 44 s on 16 vCPUs (Intel Xeon).", "Together these used 19 vCPU-minutes."]}}